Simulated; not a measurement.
{"formula": "Cs3Bi2F9", "space_group": "P321", "property": "Bader charges", "method": {"name": "r²SCAN, with Bader's analysis of the density", "program": "our DFT code", "known_error": "In our tests on over 100 crystals, our DFT code's and VASP's mean charges of an element differed by 0.01 e in the median, and by about 0.3 e at most, in perchlorates, where our DFT code's match a calculation with all the electrons."}, "notes": ["A Bader charge is not an oxidation state: in a salt it's usually smaller, and in an alloy it also counts how the atoms share the space.", "Our own script averages the atoms' charges, and gives any maximum of the density on a bond between two like atoms of a non-metal or metalloid to those atoms.", "The values leave out spin–orbit coupling.", "The remaining notes are on the crystal's structure and ground state.", "Without spin–orbit coupling, the gap in r²SCAN of a compound of Pb, Bi or Po can be far wider than the real one, as it is in PbTe and Bi₂Te₃.", "With spin–orbit coupling a gap in r²SCAN is usually too narrow, so it needn't be nearer the real one than the gap without."], "values": {"mean_charges_e": {"Cs": 0.93, "Bi": 2.19, "F": -0.8}, "mean_basin_volumes_Å3": {"Cs": 38.4, "Bi": 18.4, "F": 18.3}}, "structure": {"cell": {"a": 7.107, "c": 8.028}, "sites": [["Cs", "1a", 0, 0, 0], ["Cs", "2d", "1/3", "2/3", 0.3727], ["Bi", "2d", "1/3", "2/3", 0.8653], ["F", "3e", 0.4095, 0, 0], ["F", "6g", 0.124, 0.7148, 0.7021]], "relaxed_in": "r²SCAN", "starting_structure": "a calculated one, made by putting other elements into a structure from the Materials Project or the Crystallography Open Database and relaxing it with the learned potential PET-OMat"}, "ground_state": {"method": "r²SCAN", "program": "our DFT code", "energy_above_hull_meV_per_atom": 37, "magnetic_order": "none"}, "notes_on_the_results": {"notes": ["The basins leave out 10% of the cell, where the density is under 0.001 electrons per bohr³."]}, "run_times": {"this_property": ["Our DFT code, r²SCAN single point with Bader charges (14 atoms, 135 k-points): 43 s on 4 vCPUs (Intel Xeon)."]}}